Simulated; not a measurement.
{"formula": "CsClO4", "space_group": "F-43m", "property": "infrared spectrum", "method": {"name": "r²SCAN, from the harmonic vibrations at Γ and the Born charges", "program": "dft", "known_error": "In our tests of r²SCAN on 200 measured infrared and Raman lines of 41 crystals, half of the frequencies were within 1.6% and nine in ten within 7%, soft ones worst, but no intensity was compared with a measurement."}, "notes": ["Only a few kinds of bond are examined in naming a mode's motion, so it may also stretch others.", "The lines are at their harmonic, transverse frequencies. Stability away from Γ wasn't calculated. Intensities are areas, averaged over directions and for a mole of the formula as it's written. A relative one has the largest as 100, and is null where symmetry forbids the line. Only the main shares of the kinetic energy are given.", "The remaining notes are on the crystal's structure and ground state.", "A real form can lie above another if it is made at high pressure or temperature. DFT can also misrank two forms, as r²SCAN puts rutile above anatase, and hcp Co above bcc.", "The gap in r²SCAN is typically 20 to 30% too narrow, by our tests."], "caution": "The crystal's structure or ground state is in some doubt; see the notes after the results.", "structure": {"cell": {"a": 7.895}, "sites": [["Cs", "4a", 0, 0, 0], ["Cl", "4b", 0.5, 0.5, 0.5], ["O", "16e", 0.3939, 0.3939, 0.3939]], "relaxed_in": "r²SCAN", "starting_structure": "a calculated one from the Materials Project"}, "values": {"infrared_active_lines": 3, "strongest_line_cm-1": 1101, "its_intensity_km_per_mol": 1759, "total_intensity_km_per_mol": 2005, "highest_polar_longitudinal_frequency_cm-1": 1152, "lines": [{"frequency_cm-1": 59, "symmetry": "T1", "relative_intensity": null, "raman_active": false, "kinetic_energy": "O 100%", "motion": "turns ClO₄ groups"}, {"frequency_cm-1": 75, "symmetry": "T2", "relative_intensity": 5, "raman_active": true, "kinetic_energy": "Cs 43%, O 37%, Cl 20%", "motion": "shifts ClO₄ groups"}, {"frequency_cm-1": 458, "symmetry": "E", "relative_intensity": null, "raman_active": true, "kinetic_energy": "O 100%", "motion": "bends ClO₄ groups"}, {"frequency_cm-1": 620, "symmetry": "T2", "relative_intensity": 9, "raman_active": true, "kinetic_energy": "O 79%, Cl 21%", "motion": "bends ClO₄ groups"}, {"frequency_cm-1": 941, "symmetry": "A1", "relative_intensity": null, "raman_active": true, "kinetic_energy": "O 100%", "motion": "stretches Cl–O symmetrically"}, {"frequency_cm-1": 1101, "symmetry": "T2", "relative_intensity": 100, "raman_active": true, "kinetic_energy": "O 56%, Cl 44%", "motion": "stretches Cl–O antisymmetrically"}]}, "ground_state": {"method": "r²SCAN", "program": "dft", "energy_above_hull_meV_per_atom": 32, "magnetic_order": "none"}, "notes_on_the_results": {"notes": ["By symmetry, the optical modes are A1 + E, seen in Raman spectra alone; 3T2, seen in both Raman and infrared spectra; and T1, seen in neither.", "The Born charges, as means over directions and each element's atoms, are 1.31 for Cs, 3.21 for Cl and −1.13 for O. A line's dipole needn't follow from the mean Born charges, since their principal values run from −1.84 to −0.78 for O. A flat surface's strongest phonon polariton, at which the permittivity is −1, lies at 1136 cm⁻¹.", "The remaining notes are on the crystal's structure and ground state.", "Another structure of this formula, one from the Materials Project in space group Pnma, lies 15 meV per atom below the crystal."]}, "run_times": {"this_property": ["r²SCAN DFPT Γ-point phonons, permittivity and Born charges with their ground state (6 atoms, 4×4×4 k-mesh, further k-points of its own for the field's response): 28 s on 4 vCPUs (Intel Xeon)."]}}